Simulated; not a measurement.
{"formula": "PtSi", "space_group": "P4/nmm", "property": "surface energy and work function", "of": {"face": "(1 0 0)", "termination": "PtSi, with PtSi at 1.71 Å beneath it as cut"}, "method": {"name": "r²SCAN on a slab", "program": "dft", "known_error": "In our r²SCAN tests, work functions were 0.2 eV too low on average and up to 0.7 (37 faces of 16 crystals), and five elements' mean surface energies within 21% of measurement; compounds' are untested."}, "notes": ["The surface stress is rough: in our test on one face of a metal, it went from 0.8 to 1.9 N/m with the mesh and the thickness.", "The cut breaks 23.6 Pt–Si (2.54 Å) and 11.8 Pt–Pt (3.00 Å) bonds per nm², for the two new faces together.", "The slab is bare and stoichiometric. A learned potential (PET-OMat) chose its cut and starting positions, from which r²SCAN relaxed it. A reconstruction may have been missed, and no other thickness was tried.", "The values leave out spin–orbit coupling."], "structure": {"origin_choice": 2, "cell": {"a": 3.43, "c": 4.937}, "sites": [["Pt", "2c", 0.25, 0.25, 0.1783], ["Si", "2c", 0.25, 0.25, 0.6674]], "relaxed_in": "r²SCAN", "starting_structure": "a calculated one from the Alexandria database", "slab": {"atoms": 20, "thickness_A": 17.1, "surface_cell": {"a": 3.43, "b": 4.94, "gamma": 90.0}}}, "values": {"surface_energy_J_per_m2": 1.3, "work_function_eV": 5.07, "tensile_surface_stress_averaged_over_directions_N_per_m": 0.8, "outer_atoms_move_out_from_slab_middle_A": {"Pt": -0.17, "Si": -0.07}}, "measured": ["Measured on PtSi (Pnma): work function 4.97 eV.", "Measured on PtSi (Pnma): work function 5.4 eV (approximate mid-value of reported values).", "Measured on PtSi (Pnma): work function 5.4 eV (300 K)."], "ground_state": {"method": "r²SCAN", "program": "dft", "energy_above_hull_meV_per_atom": 71, "magnetic_order": "none"}, "notes_on_the_results": {"notes": ["Another cut of this face gives 1.16 J/m².", "The remaining notes are on the crystal's structure and ground state.", "The crystal lies 71 meV per atom above another structure of this formula, a measured one (COD 2106969) in space group Pnma."]}, "run_times": {"this_property": ["The learned potential PET-OMat, first guess at the structure, which DFT may not use (4 atoms): 12 s on 4 vCPUs (AMD EPYC).", "The learned potential PET-OMat, screening and relaxations of candidate slabs, 3 runs (at most 112 atoms): from 42 s (1 face) to 1.8 min (13 faces) on 16 vCPUs (AMD EPYC), summing to 3.2 min.", "r²SCAN relaxation in a fixed cell, 4 runs (cell with vacuum): from 21 s (20 atoms, 88 k-points, 5 steps) to 78 s (40 atoms, 48 k-points, 8 steps) on 16 vCPUs (AMD EPYC), summing to 2.5 min.", "r²SCAN single point, 5 runs: from 11 s (8 atoms, 1,672 k-points) to 65 s (40 atoms, 88 k-points, cell with vacuum) on 16 vCPUs (AMD EPYC), summing to 2.5 min.", "r²SCAN single point, 3 runs: from 18 s (4 atoms, 3,344 k-points) to 32 s (4 atoms, 3,564 k-points) on 4 vCPUs (AMD EPYC), summing to 70 s.", "Together these used 2.3 vCPU-hours.", "These runs were for 4 cuts of its faces together."]}}